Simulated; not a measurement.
{"formula": "Al2S3", "space_group": "I4_1/amd", "property": "shifts of the vibrations at Γ with pressure", "method": {"name": "harmonic modes at Γ, from force constants by perturbation theory in r²SCAN, in cells with 2% less and more volume, with the shape and atoms relaxed", "program": "The DFT code, with our own scripts for the modes and their slopes", "known_error": "In our tests on 14 insulators without moments, half of 62 measured slopes, all under 10 cm⁻¹ per GPa, were met within 0.4, and nine in ten within 1.1."}, "notes": ["A Grüneisen parameter is −d ln ν/d ln V, and a slope is that times the frequency over the bulk modulus, both at zero pressure and 0 K.", "In our tests, two codes' Grüneisen parameters differed by up to 0.15 for lines above 170 cm⁻¹, and mostly by up to 0.4 for those from 90 to 150, and none under 90 was compared. For a line near 90 cm⁻¹ that pressure softens fast, they were −5.9 and −4.4.", "Polar modes are taken at their transverse frequencies.", "The remaining notes are on the crystal's structure and ground state.", "The gap in r²SCAN is typically 20 to 30% too narrow, by our tests."], "structure": {"origin_choice": 2, "cell": {"a": 7.049, "c": 29.966}, "sites": [["Al", "8c", 0, 0, 0], ["Al", "8e", 0, 0.25, 0.2047], ["Al", "16h", 0, 0.0204, 0.6683], ["S", "16h", 0, 0.0072, 0.7496], ["S", "16h", 0, 0.013, 0.078], ["S", "16h", 0, 0.0192, 0.4131]], "relaxed_in": "r²SCAN", "starting_structure": "a calculated one from the Materials Project"}, "values": {"highest_mode_slope_cm-1_per_GPa": 5.6, "highest_mode_gruneisen_parameter": 0.88, "least_gruneisen_parameter_of_modes_from_50_cm-1": -0.16, "modes": [{"frequency_cm-1": 83, "symmetry": "Eu", "allowed_in": "infrared", "gruneisen_parameter": 0.8, "slope_cm-1_per_GPa": 0.9, "kinetic_energy_and_motion": "S 60%, Al 40%"}, {"frequency_cm-1": 107, "symmetry": "Eg", "allowed_in": "Raman", "gruneisen_parameter": 0.3, "slope_cm-1_per_GPa": 0.3, "kinetic_energy_and_motion": "S 60%, Al 40%"}, {"frequency_cm-1": 122, "symmetry": "B2u", "allowed_in": "neither Raman nor infrared", "gruneisen_parameter": 1.6, "slope_cm-1_per_GPa": 2.5, "kinetic_energy_and_motion": "S 63%, Al 37%"}, {"frequency_cm-1": 122, "symmetry": "A1u", "allowed_in": "neither Raman nor infrared", "gruneisen_parameter": 2.5, "slope_cm-1_per_GPa": 3.9, "kinetic_energy_and_motion": "Al 53%, S 47%"}, {"frequency_cm-1": 124, "symmetry": "B1u", "allowed_in": "neither Raman nor infrared", "gruneisen_parameter": 1.3, "slope_cm-1_per_GPa": 2.0, "kinetic_energy_and_motion": "Al 56%, S 44%"}, {"frequency_cm-1": 127, "symmetry": "Eg", "allowed_in": "Raman", "gruneisen_parameter": 0.7, "slope_cm-1_per_GPa": 1.1, "kinetic_energy_and_motion": "S 52%, Al 48%"}, {"frequency_cm-1": 132, "symmetry": "Eu", "allowed_in": "infrared", "gruneisen_parameter": 0.6, "slope_cm-1_per_GPa": 0.9, "kinetic_energy_and_motion": "Al 55%, S 45%"}, {"frequency_cm-1": 140, "symmetry": "Eu", "allowed_in": "infrared", "gruneisen_parameter": 0.6, "slope_cm-1_per_GPa": 1.1, "kinetic_energy_and_motion": "Al 59%, S 41%"}, {"frequency_cm-1": 147, "symmetry": "B2g", "allowed_in": "Raman", "gruneisen_parameter": 2.1, "slope_cm-1_per_GPa": 4.0, "kinetic_energy_and_motion": "S 55%, Al 45%"}, {"frequency_cm-1": 155, "symmetry": "A2g", "allowed_in": "neither Raman nor infrared", "gruneisen_parameter": 1.4, "slope_cm-1_per_GPa": 2.8, "kinetic_energy_and_motion": "S 51%, Al 49%"}, {"frequency_cm-1": 161, "symmetry": "B1g", "allowed_in": "Raman", "gruneisen_parameter": 0.9, "slope_cm-1_per_GPa": 1.8, "kinetic_energy_and_motion": "S 65%, Al 35%"}, {"frequency_cm-1": 169, "symmetry": "A1g", "allowed_in": "Raman", "gruneisen_parameter": 0.8, "slope_cm-1_per_GPa": 1.7, "kinetic_energy_and_motion": "Al 59%, S 41%"}, {"frequency_cm-1": 170, "symmetry": "Eu", "allowed_in": "infrared", "gruneisen_parameter": 0.05, "slope_cm-1_per_GPa": 0.1, "kinetic_energy_and_motion": "S 56%, Al 44%"}, {"frequency_cm-1": 181, "symmetry": "A1u", "allowed_in": "neither Raman nor infrared", "gruneisen_parameter": 1.76, "slope_cm-1_per_GPa": 4.0, "kinetic_energy_and_motion": "Al 75%, S 25%"}, {"frequency_cm-1": 181, "symmetry": "Eg", "allowed_in": "Raman", "gruneisen_parameter": 0.93, "slope_cm-1_per_GPa": 2.1, "kinetic_energy_and_motion": "S 60%, Al 40%"}, {"frequency_cm-1": 181, "symmetry": "A2u", "allowed_in": "infrared", "gruneisen_parameter": -0.16, "slope_cm-1_per_GPa": -0.4, "kinetic_energy_and_motion": "Al 54%, S 46%"}, {"frequency_cm-1": 182, "symmetry": "B1u", "allowed_in": "neither Raman nor infrared", "gruneisen_parameter": 1.7, "slope_cm-1_per_GPa": 3.9, "kinetic_energy_and_motion": "Al 73%, S 27%"}, {"frequency_cm-1": 183, "symmetry": "Eu", "allowed_in": "infrared", "gruneisen_parameter": 0.34, "slope_cm-1_per_GPa": 0.8, "kinetic_energy_and_motion": "S 52%, Al 48%"}, {"frequency_cm-1": 183, "symmetry": "Eg", "allowed_in": "Raman", "gruneisen_parameter": 1.11, "slope_cm-1_per_GPa": 2.6, "kinetic_energy_and_motion": "S 64%, Al 36%"}, {"frequency_cm-1": 190, "symmetry": "B2u", "allowed_in": "neither Raman nor infrared", "gruneisen_parameter": 0.76, "slope_cm-1_per_GPa": 1.9, "kinetic_energy_and_motion": "Al 72%, S 28%"}, {"frequency_cm-1": 195, "symmetry": "B2g", "allowed_in": "Raman", "gruneisen_parameter": 1.37, "slope_cm-1_per_GPa": 3.4, "kinetic_energy_and_motion": "S 100%"}, {"frequency_cm-1": 195, "symmetry": "Eu", "allowed_in": "infrared", "gruneisen_parameter": 1.24, "slope_cm-1_per_GPa": 3.1, "kinetic_energy_and_motion": "S 84%, Al 16%"}, {"frequency_cm-1": 195, "symmetry": "A2g", "allowed_in": "neither Raman nor infrared", "gruneisen_parameter": 1.32, "slope_cm-1_per_GPa": 3.3, "kinetic_energy_and_motion": "S 98%"}, {"frequency_cm-1": 197, "symmetry": "A2u", "allowed_in": "infrared", "gruneisen_parameter": 0.51, "slope_cm-1_per_GPa": 1.3, "kinetic_energy_and_motion": "S 51%, Al 49%"}, {"frequency_cm-1": 197, "symmetry": "Eg", "allowed_in": "Raman", "gruneisen_parameter": 0.89, "slope_cm-1_per_GPa": 2.2, "kinetic_energy_and_motion": "S 85%"}, {"frequency_cm-1": 199, "symmetry": "B1g", "allowed_in": "Raman", "gruneisen_parameter": 0.6, "slope_cm-1_per_GPa": 1.5, "kinetic_energy_and_motion": "S 63%, Al 37%"}, {"frequency_cm-1": 204, "symmetry": "Eg", "allowed_in": "Raman", "gruneisen_parameter": 1.05, "slope_cm-1_per_GPa": 2.7, "kinetic_energy_and_motion": "S 90%"}, {"frequency_cm-1": 204, "symmetry": "B1u", "allowed_in": "neither Raman nor infrared", "gruneisen_parameter": 1.07, "slope_cm-1_per_GPa": 2.8, "kinetic_energy_and_motion": "S 91%"}, {"frequency_cm-1": 205, "symmetry": "A2g", "allowed_in": "neither Raman nor infrared", "gruneisen_parameter": 0.83, "slope_cm-1_per_GPa": 2.2, "kinetic_energy_and_motion": "S 90%"}, {"frequency_cm-1": 208, "symmetry": "B2u", "allowed_in": "neither Raman nor infrared", "gruneisen_parameter": 0.94, "slope_cm-1_per_GPa": 2.5, "kinetic_energy_and_motion": "Al 64%, S 36%"}, {"frequency_cm-1": 213, "symmetry": "A1g", "allowed_in": "Raman", "gruneisen_parameter": 1.05, "slope_cm-1_per_GPa": 2.8, "kinetic_energy_and_motion": "S 100%"}, {"frequency_cm-1": 237, "symmetry": "A1u", "allowed_in": "neither Raman nor infrared", "gruneisen_parameter": 0.57, "slope_cm-1_per_GPa": 1.7, "kinetic_energy_and_motion": "S 86%"}, {"frequency_cm-1": 239, "symmetry": "B2g", "allowed_in": "Raman", "gruneisen_parameter": 0.41, "slope_cm-1_per_GPa": 1.3, "kinetic_energy_and_motion": "S 81%, Al 19%"}, {"frequency_cm-1": 242, "symmetry": "B1g", "allowed_in": "Raman", "gruneisen_parameter": 0.83, "slope_cm-1_per_GPa": 2.5, "kinetic_energy_and_motion": "S 65%, Al 35%"}, {"frequency_cm-1": 247, "symmetry": "B2u", "allowed_in": "neither Raman nor infrared", "gruneisen_parameter": 0.87, "slope_cm-1_per_GPa": 2.7, "kinetic_energy_and_motion": "S 91%"}, {"frequency_cm-1": 252, "symmetry": "Eu", "allowed_in": "infrared", "gruneisen_parameter": 1.06, "slope_cm-1_per_GPa": 3.4, "kinetic_energy_and_motion": "S 86%"}, {"frequency_cm-1": 254, "symmetry": "A1g", "allowed_in": "Raman", "gruneisen_parameter": 1.02, "slope_cm-1_per_GPa": 3.3, "kinetic_energy_and_motion": "Al 64%, S 36%"}, {"frequency_cm-1": 255, "symmetry": "Eg", "allowed_in": "Raman", "gruneisen_parameter": 0.96, "slope_cm-1_per_GPa": 3.1, "kinetic_energy_and_motion": "S 88%"}, {"frequency_cm-1": 266, "symmetry": "B1g", "allowed_in": "Raman", "gruneisen_parameter": 0.68, "slope_cm-1_per_GPa": 2.3, "kinetic_energy_and_motion": "S 91%"}, {"frequency_cm-1": 268, "symmetry": "Eu", "allowed_in": "infrared", "gruneisen_parameter": 1.73, "slope_cm-1_per_GPa": 5.9, "kinetic_energy_and_motion": "S 76%, Al 24%"}, {"frequency_cm-1": 272, "symmetry": "A2u", "allowed_in": "infrared", "gruneisen_parameter": 0.8, "slope_cm-1_per_GPa": 2.8, "kinetic_energy_and_motion": "S 82%, Al 18%"}, {"frequency_cm-1": 281, "symmetry": "B2u", "allowed_in": "neither Raman nor infrared", "gruneisen_parameter": 1.11, "slope_cm-1_per_GPa": 4.0, "kinetic_energy_and_motion": "S 72%, Al 28%"}, {"frequency_cm-1": 282, "symmetry": "Eu", "allowed_in": "infrared", "gruneisen_parameter": 2.46, "slope_cm-1_per_GPa": 8.8, "kinetic_energy_and_motion": "Al 52%, S 48%; stretches Al–S"}, {"frequency_cm-1": 284, "symmetry": "A1u", "allowed_in": "neither Raman nor infrared", "gruneisen_parameter": 2.15, "slope_cm-1_per_GPa": 7.8, "kinetic_energy_and_motion": "S 74%, Al 26%; stretches Al–S"}, {"frequency_cm-1": 285, "symmetry": "B1u", "allowed_in": "neither Raman nor infrared", "gruneisen_parameter": 2.15, "slope_cm-1_per_GPa": 7.8, "kinetic_energy_and_motion": "S 74%, Al 26%; stretches Al–S"}, {"frequency_cm-1": 290, "symmetry": "Eg", "allowed_in": "Raman", "gruneisen_parameter": 1.11, "slope_cm-1_per_GPa": 4.1, "kinetic_energy_and_motion": "S 81%, Al 19%"}, {"frequency_cm-1": 293, "symmetry": "A1g", "allowed_in": "Raman", "gruneisen_parameter": 0.86, "slope_cm-1_per_GPa": 3.2, "kinetic_energy_and_motion": "S 73%, Al 27%"}, {"frequency_cm-1": 295, "symmetry": "Eu", "allowed_in": "infrared", "gruneisen_parameter": 1.95, "slope_cm-1_per_GPa": 7.3, "kinetic_energy_and_motion": "S 55%, Al 45%; stretches Al–S"}, {"frequency_cm-1": 296, "symmetry": "A2u", "allowed_in": "infrared", "gruneisen_parameter": 1.79, "slope_cm-1_per_GPa": 6.8, "kinetic_energy_and_motion": "S 51%, Al 49%; stretches Al–S"}, {"frequency_cm-1": 304, "symmetry": "Eg", "allowed_in": "Raman", "gruneisen_parameter": 1.29, "slope_cm-1_per_GPa": 5.0, "kinetic_energy_and_motion": "S 61%, Al 39%; stretches Al–S"}, {"frequency_cm-1": 309, "symmetry": "A1g", "allowed_in": "Raman", "gruneisen_parameter": 1.33, "slope_cm-1_per_GPa": 5.2, "kinetic_energy_and_motion": "S 78%, Al 22%"}, {"frequency_cm-1": 313, "symmetry": "A1g", "allowed_in": "Raman", "gruneisen_parameter": 0.82, "slope_cm-1_per_GPa": 3.3, "kinetic_energy_and_motion": "S 73%, Al 27%"}, {"frequency_cm-1": 315, "symmetry": "A2u", "allowed_in": "infrared", "gruneisen_parameter": 1.04, "slope_cm-1_per_GPa": 4.2, "kinetic_energy_and_motion": "S 62%, Al 38%"}, {"frequency_cm-1": 318, "symmetry": "Eg", "allowed_in": "Raman", "gruneisen_parameter": 1.18, "slope_cm-1_per_GPa": 4.8, "kinetic_energy_and_motion": "S 80%, Al 20%"}, {"frequency_cm-1": 332, "symmetry": "B1g", "allowed_in": "Raman", "gruneisen_parameter": 0.63, "slope_cm-1_per_GPa": 2.7, "kinetic_energy_and_motion": "S 90%"}, {"frequency_cm-1": 337, "symmetry": "B1g", "allowed_in": "Raman", "gruneisen_parameter": 1.42, "slope_cm-1_per_GPa": 6.1, "kinetic_energy_and_motion": "S 65%, Al 35%"}, {"frequency_cm-1": 340, "symmetry": "B2u", "allowed_in": "neither Raman nor infrared", "gruneisen_parameter": 1.47, "slope_cm-1_per_GPa": 6.4, "kinetic_energy_and_motion": "S 70%, Al 30%; stretches Al–S"}, {"frequency_cm-1": 341, "symmetry": "A2g", "allowed_in": "neither Raman nor infrared", "gruneisen_parameter": 1.2, "slope_cm-1_per_GPa": 5.2, "kinetic_energy_and_motion": "S 60%, Al 40%; stretches Al–S"}, {"frequency_cm-1": 345, "symmetry": "Eu", "allowed_in": "infrared", "gruneisen_parameter": 1.02, "slope_cm-1_per_GPa": 4.5, "kinetic_energy_and_motion": "Al 55%, S 45%; stretches Al–S"}, {"frequency_cm-1": 346, "symmetry": "B2g", "allowed_in": "Raman", "gruneisen_parameter": 1.3, "slope_cm-1_per_GPa": 5.7, "kinetic_energy_and_motion": "S 64%, Al 36%; stretches Al–S"}, {"frequency_cm-1": 346, "symmetry": "B1u", "allowed_in": "neither Raman nor infrared", "gruneisen_parameter": 1.18, "slope_cm-1_per_GPa": 5.2, "kinetic_energy_and_motion": "S 64%, Al 36%; stretches Al–S"}, {"frequency_cm-1": 347, "symmetry": "Eg", "allowed_in": "Raman", "gruneisen_parameter": 1.07, "slope_cm-1_per_GPa": 4.7, "kinetic_energy_and_motion": "Al 53%, S 47%; stretches Al–S"}, {"frequency_cm-1": 348, "symmetry": "A2u", "allowed_in": "infrared", "gruneisen_parameter": 1.47, "slope_cm-1_per_GPa": 6.5, "kinetic_energy_and_motion": "S 66%, Al 34%"}, {"frequency_cm-1": 351, "symmetry": "A1u", "allowed_in": "neither Raman nor infrared", "gruneisen_parameter": 1.27, "slope_cm-1_per_GPa": 5.7, "kinetic_energy_and_motion": "S 67%, Al 33%; stretches Al–S"}, {"frequency_cm-1": 370, "symmetry": "Eu", "allowed_in": "infrared", "gruneisen_parameter": 1.16, "slope_cm-1_per_GPa": 5.4, "kinetic_energy_and_motion": "Al 57%, S 43%; stretches Al–S"}, {"frequency_cm-1": 374, "symmetry": "B2u", "allowed_in": "neither Raman nor infrared", "gruneisen_parameter": 0.91, "slope_cm-1_per_GPa": 4.3, "kinetic_energy_and_motion": "Al 58%, S 42%"}, {"frequency_cm-1": 381, "symmetry": "A2u", "allowed_in": "infrared", "gruneisen_parameter": 0.77, "slope_cm-1_per_GPa": 3.7, "kinetic_energy_and_motion": "S 59%, Al 41%; stretches Al–S"}, {"frequency_cm-1": 384, "symmetry": "Eu", "allowed_in": "infrared", "gruneisen_parameter": 1.02, "slope_cm-1_per_GPa": 5.0, "kinetic_energy_and_motion": "Al 56%, S 44%; stretches Al–S"}, {"frequency_cm-1": 394, "symmetry": "B2u", "allowed_in": "neither Raman nor infrared", "gruneisen_parameter": 0.95, "slope_cm-1_per_GPa": 4.7, "kinetic_energy_and_motion": "S 66%, Al 34%; stretches Al–S"}, {"frequency_cm-1": 397, "symmetry": "A2u", "allowed_in": "infrared", "gruneisen_parameter": 1.51, "slope_cm-1_per_GPa": 7.6, "kinetic_energy_and_motion": "S 59%, Al 41%; stretches Al–S"}, {"frequency_cm-1": 407, "symmetry": "A1g", "allowed_in": "Raman", "gruneisen_parameter": 1.12, "slope_cm-1_per_GPa": 5.8, "kinetic_energy_and_motion": "S 97%"}, {"frequency_cm-1": 410, "symmetry": "Eg", "allowed_in": "Raman", "gruneisen_parameter": 1.52, "slope_cm-1_per_GPa": 7.9, "kinetic_energy_and_motion": "Al 51%, S 49%; stretches Al–S"}, {"frequency_cm-1": 411, "symmetry": "B1g", "allowed_in": "Raman", "gruneisen_parameter": 1.03, "slope_cm-1_per_GPa": 5.4, "kinetic_energy_and_motion": "S 51%, Al 49%; stretches Al–S"}, {"frequency_cm-1": 414, "symmetry": "A1g", "allowed_in": "Raman", "gruneisen_parameter": 1.23, "slope_cm-1_per_GPa": 6.5, "kinetic_energy_and_motion": "S 53%, Al 47%; stretches Al–S"}, {"frequency_cm-1": 414, "symmetry": "B1g", "allowed_in": "Raman", "gruneisen_parameter": 1.25, "slope_cm-1_per_GPa": 6.6, "kinetic_energy_and_motion": "S 71%, Al 29%; stretches Al–S"}, {"frequency_cm-1": 418, "symmetry": "Eg", "allowed_in": "Raman", "gruneisen_parameter": 1.3, "slope_cm-1_per_GPa": 6.9, "kinetic_energy_and_motion": "S 52%, Al 48%; stretches Al–S"}, {"frequency_cm-1": 419, "symmetry": "Eu", "allowed_in": "infrared", "gruneisen_parameter": 1.66, "slope_cm-1_per_GPa": 8.8, "kinetic_energy_and_motion": "Al 54%, S 46%; stretches Al–S"}, {"frequency_cm-1": 421, "symmetry": "B2u", "allowed_in": "neither Raman nor infrared", "gruneisen_parameter": 1.41, "slope_cm-1_per_GPa": 7.6, "kinetic_energy_and_motion": "S 59%, Al 41%; stretches Al–S"}, {"frequency_cm-1": 425, "symmetry": "Eu", "allowed_in": "infrared", "gruneisen_parameter": 0.96, "slope_cm-1_per_GPa": 5.2, "kinetic_energy_and_motion": "Al 65%, S 35%; stretches Al–S"}, {"frequency_cm-1": 438, "symmetry": "Eg", "allowed_in": "Raman", "gruneisen_parameter": 1.17, "slope_cm-1_per_GPa": 6.5, "kinetic_energy_and_motion": "Al 71%, S 29%; stretches Al–S"}, {"frequency_cm-1": 446, "symmetry": "A2u", "allowed_in": "infrared", "gruneisen_parameter": 0.93, "slope_cm-1_per_GPa": 5.3, "kinetic_energy_and_motion": "Al 66%, S 34%; stretches Al–S"}, {"frequency_cm-1": 460, "symmetry": "B2u", "allowed_in": "neither Raman nor infrared", "gruneisen_parameter": 0.43, "slope_cm-1_per_GPa": 2.5, "kinetic_energy_and_motion": "Al 72%, S 28%; stretches Al–S"}, {"frequency_cm-1": 464, "symmetry": "B1g", "allowed_in": "Raman", "gruneisen_parameter": 1.06, "slope_cm-1_per_GPa": 6.3, "kinetic_energy_and_motion": "Al 62%, S 38%; stretches Al–S"}, {"frequency_cm-1": 470, "symmetry": "Eu", "allowed_in": "infrared", "gruneisen_parameter": 0.62, "slope_cm-1_per_GPa": 3.7, "kinetic_energy_and_motion": "Al 79%, S 21%; stretches Al–S"}, {"frequency_cm-1": 470, "symmetry": "A2u", "allowed_in": "infrared", "gruneisen_parameter": 0.53, "slope_cm-1_per_GPa": 3.2, "kinetic_energy_and_motion": "Al 74%, S 26%; stretches Al–S"}, {"frequency_cm-1": 475, "symmetry": "A1g", "allowed_in": "Raman", "gruneisen_parameter": 1.09, "slope_cm-1_per_GPa": 6.6, "kinetic_energy_and_motion": "Al 51%, S 49%; stretches Al–S"}, {"frequency_cm-1": 502, "symmetry": "B2u", "allowed_in": "neither Raman nor infrared", "gruneisen_parameter": 0.88, "slope_cm-1_per_GPa": 5.6, "kinetic_energy_and_motion": "Al 55%, S 45%; stretches Al–S"}], "bulk_modulus_GPa": 79, "percent_change_of_axes_for_1_percent_of_volume": {"a": 0.34, "c": 0.33}}, "ground_state": {"method": "r²SCAN", "program": "dft", "energy_above_hull_meV_per_atom": 0, "magnetic_order": "none"}, "notes_on_the_results": {"notes": ["A separate calculation of its harmonic spectrum, by frozen waves, found no imaginary mode at its own wavevectors."]}, "run_times": {"this_property": ["r²SCAN relaxation in a fixed cell, 5 runs (40 atoms, 64 k-points): from 12 s (1 step) to 35 s (5 steps) on 16 vCPUs (AMD EPYC), summing to 1.9 min.", "r²SCAN DFPT Γ-point phonons with their ground state, 3 runs (40 atoms, 25 k-points): 71 to 84 s each on 16 vCPUs (AMD EPYC), summing to 3.8 min.", "Together these used 91 vCPU-minutes."]}}